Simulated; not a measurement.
{"formula": "CaSO4", "space_group": "Cmcm", "property": "point defect", "of": {"defect": "C on O's site", "site": ["O", "8f", 0, 0.2036, 0.5813]}, "method": {"name": "HSE06 supercell at one k-point, with the atoms held where r²SCAN left them after a search in PBEsol, and corrected for its size", "program": "VASP 6.6.1, with our DFT code for the band gap and the permittivities, and pydefect 0.10.1 for the correction", "known_error": "Only two deep acceptors' levels were checked, which were 0.06 and 0.13 eV deeper than measured; it binds localised holes less deeply than our study in r²SCAN, by up to 2 eV in the widest gaps."}, "notes": ["VASP then ran HSE06 on six of the defect's structures and on the perfect cell, with the atoms held. Those are the states that were stable in r²SCAN or might become so, and the hybrid hasn't tested any other charge. The valence-band top is the perfect cell's highest level, moved by r²SCAN's step from its k-point to the true top, and the gap of 8.1 eV is HSE06's by our DFT code.", "The remaining notes are on the crystal's structure and ground state.", "The gap in r²SCAN is typically 20 to 30% too narrow, by our tests."], "caution": "Some of these results are doubtful; see the notes after them.", "structure": {"cell": {"a": 7.005, "b": 6.203, "c": 7.011}, "sites": [["Ca", "4c", 0, 0.1495, 0.25], ["S", "4c", 0, 0.6531, 0.25], ["O", "8f", 0, 0.2036, 0.5813], ["O", "8g", 0.1702, 0.512, 0.25]], "relaxed_in": "r²SCAN", "starting_structure": "a measured one from the Crystallography Open Database"}, "values": {"host_band_gap_eV": 8.09, "stable_charges": [2, 1, 0, -1, -2], "transition_levels": [{"charges": "+2/+1", "above_valence_band_eV": 1.72, "below_conduction_band_eV": 6.37}, {"charges": "+1/0", "above_valence_band_eV": 3.0, "below_conduction_band_eV": 5.09}, {"charges": "0/-1", "above_valence_band_eV": 5.1, "below_conduction_band_eV": 3.0}, {"charges": "-1/-2", "above_valence_band_eV": 5.54, "below_conduction_band_eV": 2.55}]}, "ground_state": {"method": "r²SCAN", "program": "our DFT code", "energy_above_hull_meV_per_atom": 0, "magnetic_order": "none"}, "notes_on_the_results": {"notes": ["Charges from +2 to −2 were calculated, in a supercell of 72 atoms whose images lie 9.9 Å apart. There, at one mean-value k-point, away from Γ, VASP relaxed 17 defect structures with PBEsol, and then, with r²SCAN, the best at each charge that the defect held. A relaxation stops, often at its first step in the second functional, once it is predicted to gain under 4 meV more in the first or 8 meV in the second, and that gain is counted. One that runs out of steps may have up to 50 meV left. The size correction (after Kumagai and Oba) uses a static permittivity of 5.8 to 7.3 by axis. Of two sites it is on the one that is lowest at a charge of −2, by 0.04 eV in PBEsol. Its other charges were started only there, and on another site its levels may differ.", "As the Fermi level rises through the gap, the defect's charge goes from +2 to +1, then 0, then −1, then −2. (+2/+1) lies 1.72 eV above the valence-band top and 6.37 eV below the conduction-band bottom. (+1/0) lies 3.00 eV above the valence-band top and 5.09 eV below the conduction-band bottom. (0/−1) lies 5.10 eV above the valence-band top and 3.00 eV below the conduction-band bottom. (−1/−2) lies 5.54 eV above the valence-band top and 2.55 eV below the conduction-band bottom.", "Counting from the valence-band top, the study from r²SCAN's energies, in the same gap, has (+2/+1) at 1.53 eV; (+1/0) at 3.00 eV; (0/−1) unsettled at 4.81 eV; (−1/−2) at 5.73 eV. That study's energy at a charge of −1 isn't plain r²SCAN's, whose self-interaction tends to spread a carrier. The trapped hole's energy is taken from its orbital, as calculated in the same structure without that carrier.", "At a charge of −2, it has 1 S at 1.52 Å and 1 Ca at 2.28 Å, where O had 1 S at 1.48 Å and 1 Ca at 2.35 Å. At a charge of −1, with one unpaired electron and 69% of the atoms' spin on one C, it has 1 S at 1.57 Å and 1 Ca at 2.32 Å, where O had 1 S at 1.48 Å and 1 Ca at 2.35 Å. At a charge of 0, it has 1 O at 1.21 Å, where O had 1 S at 1.48 Å (of which 1 S is now 2.02 Å away), and lies 2.1 Å off the site, and one O atom has moved 1.0 Å away from the defect's site. At a charge of +1, with one unpaired electron and 94% of the atoms' spin on one S, three O and one C, it has 1 O at 1.16 Å, where O had 1 S at 1.48 Å (of which 1 S is now 2.17 Å away), and lies 2.1 Å off the site, and one O atom has moved 1.0 Å away from the defect's site. At a charge of +2, it has 1 O at 1.13 Å, where O had 1 S at 1.48 Å (of which 1 S is now 2.70 Å away), and lies 2.1 Å off the site, and one S atom has moved 1.4 Å off its site.", "At a charge of −1, HSE06 leaves a force of 1.4 eV/Å, net of any in the perfect cell, on an atom, so that state might gain up to some tenths of an eV by relaxing. With self-interaction taken out, the study in r²SCAN traps a hole 5.73 eV from the valence-band top, at a charge of −1. Methods can differ by half an eV or more on such a carrier, even on one structure.", "At a charge of 0, +1 and +2 it has moved so far that it is really an interstitial beside a vacancy. Only the nearest neighbours are listed, so longer bonds may be left out.", "HSE06 often makes so wide a gap too narrow, by a few tenths of an eV or, in the widest, by over 2 eV, so levels may lie further from one edge or both than is given, and one just inside the true gap may be missed."]}, "run_times": {"this_property": ["Our DFT code, r²SCAN single point (12 atoms, 72 k-points): 7 s on 4 vCPUs (AMD EPYC).", "Our DFT code, HSE06 single point (12 atoms, 32 k-points): 12 s on 16 vCPUs (AMD EPYC).", "Our DFT code, r²SCAN single point with band energies (12 atoms, 108 k-points, bands at 4 k-points): 8 s on 4 vCPUs (AMD EPYC).", "Our DFT code, r²SCAN DFPT Γ-point phonons, permittivity and Born charges with their ground state (12 atoms, 72 k-points, further k-points of its own for the field's response): 16 s on 16 vCPUs (AMD EPYC).", "pydefect, finite-size charge corrections, 28 runs: 2 to 4 s each on 4 vCPUs, summing to 75 s.", "Its runs, timed or not, include those on the perfect crystal, and the semilocal search for the defect's structures."]}}